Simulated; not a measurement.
{"formula": "Ba5Pt2Au5", "space_group": "C2/m", "property": "relaxed structure and formation energy", "method": {"name": "r²SCAN", "program": "our DFT code", "known_error": "On alloys and other crystals with few anions or none in our tests, it missed measured formation enthalpies by 0.05 eV per atom and volumes by 1.5% on average. Its competing phases and elements may have used any of our builds. Put on one zero, their energies agreed within 0.13 meV per atom in nine of ten, but about one magnetic run in fifty ended in another state."}, "notes": ["A learned potential took the relaxation's first steps, and DFT finished it. No distortion of lower symmetry was looked for, except any that an order of spins or orbitals brings, so the crystal may be unstable against one.", "The values with spin–orbit coupling rest on a further run, with no atom moved. All the others leave it out. In our tests on six compounds, our DFT code and VASP differed by 0.01 eV per atom on average in the coupling's effect on the formation energy.", "The hull is built from a list of measured and predicted phases of these elements, in the same method. Most of those were relaxed by a learned potential and then loosely by DFT, which in a few left the potential's cell as it was.", "In our tests the cohesive energies of 22 transition metals missed by 0.4 eV per atom on average, and a compound carries its elements' errors in proportion.", "The states at the Fermi level are averaged over about 0.1 eV.", "A label such as Ba1 counts that element's sites, in the structure's order.", "The formation energy is relative to bcc Ba, fcc Pt and fcc Au.", "Our list of phases has no other structure of this formula, so none was compared."], "structure": {"cell": {"a": 16.812, "b": 4.557, "c": 12.547, "beta": 131.11}, "sites": [["Ba", "2a", 0, 0, 0], ["Ba", "4i", 0.3007, 0, 0.4135], ["Ba", "4i", 0.3803, 0, 0.1819], ["Pt", "4i", 0.3869, 0, 0.739], ["Au", "2c", 0, 0, 0.5], ["Au", "4i", 0.061, 0, 0.3326], ["Au", "4i", 0.2931, 0, 0.8551]], "relaxed_in": "r²SCAN", "before_relaxation": {"source": "a calculated one from the Alexandria database", "space_group": "C2/m", "cell": {"a": 16.952, "b": 4.617, "c": 12.672, "beta": 130.92}, "sites": [["Ba", "2a", 0, 0, 0], ["Ba", "4i", 0.3008, 0, 0.4143], ["Ba", "4i", 0.3805, 0, 0.1812], ["Pt", "4i", 0.3874, 0, 0.7392], ["Au", "2c", 0, 0, 0.5], ["Au", "4i", 0.0614, 0, 0.3323], ["Au", "4i", 0.2924, 0, 0.8543]]}}, "values": {"formation_energy_eV_per_atom": -0.797, "energy_above_hull_meV_per_atom": 41, "cohesive_energy_eV_per_atom": 4.02, "band_gap_eV": 0.0, "states_at_fermi_level_per_eV_per_atom": 0.51, "unenhanced_sommerfeld_coefficient_mJ_per_K2_per_mol_of_atoms": 1.2, "density_g_per_cm3": 9.45, "volume_Å3_per_atom": 30.18, "magnetic_order": "none", "formation_energy_with_spin_orbit_eV_per_atom": -0.77, "band_gap_with_spin_orbit_eV": 0.0, "states_at_fermi_level_with_spin_orbit_per_eV_per_atom": 0.53, "dimensions_of_bonding": 3, "is_polar": false, "nearest_neighbours_Å": {"Pt–Au": 2.76, "Au–Au": 2.88, "Ba–Au": 3.23, "Ba–Pt": 3.3}, "neighbours": {"Ba1": "4 Pt at 3.37 Å and 6 Au (4 at 3.50 and 2 at 3.58 Å)", "Ba2": "3 Pt (2 at 3.30 and 1 at 3.32 Å), 7 Au at 3.32 to 3.58 Å and 1 Ba at 3.92 Å", "Ba3": "7 Au at 3.23 to 3.82 Å, 1 Pt at 3.35 Å and 1 Ba at 3.92 Å", "Pt": "3 Au (1 at 2.76 and 2 at 2.79 Å) and 6 Ba at 3.30 to 3.37 Å", "Au1": "2 Au at 2.88 Å (180° apart) and 8 Ba (4 at 3.58 and 4 at 3.82 Å)", "Au2": "2 Pt at 2.79 Å, 1 Au at 2.88 Å and 6 Ba at 3.23 to 3.58 Å", "Au3": "1 Pt at 2.76 Å and 7 Ba at 3.33 to 3.50 Å"}, "lowest_mixture_of_other_formulas": [{"formula": "Ba3Au5", "space_group": "Cmcm", "share_of_atoms": 0.667, "formation_energy_eV_per_atom": -0.81, "structure_is_by_analogy": true}, {"formula": "BaPt", "space_group": "P6_3/mmc", "share_of_atoms": 0.333, "formation_energy_eV_per_atom": -0.893, "structure_is_from": "the Materials Project"}], "energy_above_that_mixture_meV_per_atom": 41}, "notes_on_the_results": {"notes": ["No lower state came from starting with parallel spins."]}, "run_times": {"relaxation_and_ground_state": ["The learned potential PET-MAD, first guess at the structure, which DFT may not use (12 atoms): 17 s on 4 vCPUs (AMD EPYC).", "Our DFT code, r²SCAN single point, 2 runs (12 atoms): 13 s (108 k-points, light settings) and 16 s (30 k-points, spin-polarised) on 4 vCPUs (AMD EPYC).", "Our DFT code, r²SCAN single point, 3 runs (12 atoms): from 12 s (108 k-points, spin-polarised, light settings) to 16 s (300 k-points) on 16 vCPUs, summing to 42 s.", "Our DFT code, r²SCAN relaxation (12 atoms, 120 k-points, 5 steps): 25 s on 16 vCPUs (Intel Xeon).", "Our DFT code, r²SCAN single point with band energies (12 atoms, 135 k-points, bands at 182 k-points): 24 s on 16 vCPUs (AMD EPYC).", "Our DFT code, r²SCAN single point with density of states (12 atoms, 60 k-points, 480-point k-mesh for the density of states): 22 s on 16 vCPUs (AMD EPYC).", "Our DFT code, r²SCAN+SOC single point with density of states (12 atoms, 60 k-points, 480-point k-mesh for the density of states): 50 s on 16 vCPUs (AMD EPYC).", "Together these used 47 vCPU-minutes."]}}